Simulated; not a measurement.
{"formula": "Tl(H2S)(SH)", "space_group": "P-1", "property": "orbital make-up of the electronic states", "method": {"name": "r²SCAN+rVV10, with Löwdin's projections of the states", "program": "our DFT code", "known_error": "In our tests on 61 crystals, our DFT code and VASP agreed within 0.05 eV on a centre and 1 point on a share nine times in ten, but another choice of orbitals often changes a share by 10 to 60% of itself, and typically moves a centre by 0.1 eV, or by 0.3 for an early metal's d and 0.7 for a metal's p."}, "notes": ["Our DFT code projects the states on free atoms' orbitals, made orthogonal by Löwdin's method, and our own script averages over energy, so counts and shares are approximate.", "A shell's centre is the mean energy of the middle 80% of its filled states, over all its element's atoms, and its marks are the means around their 10% and 90% points. Its count includes its share of the bonds, so a formally empty shell has one too.", "Energies are from the valence-band top, and states are counted down to −12 eV, or −17 for Tl 6s, Tl 6p and S 3p. A shell may have gaps between its marks, so its centre is a mean and needn't be a level. Weight in a distant band can pull a mark far out, and the centre too.", "The shares of the highest filled and the lowest empty state are means over any states that are degenerate with them. Those within 0.3 eV can differ, since a flatter band nearby can outweigh that state.", "The rest of the states lies in shells that aren't named, such as most elements' outer s, or in no orbital, as between the atoms.", "These states are calculated without spin–orbit coupling, which would split Tl 6p.", "The remaining notes are on the crystal's structure and ground state.", "The gap in r²SCAN+rVV10 is typically 20 to 30% too narrow, by our tests.", "With spin–orbit coupling a gap in r²SCAN+rVV10 is usually too narrow, so it needn't be nearer the real one than the gap without."], "values": {"filled_shells": {"Tl 6s": {"electrons_per_atom": 1.9, "centre_eV": -4.01, "lower_mark_eV": -5.7, "upper_mark_eV": -0.6}, "Tl 6p": {"electrons_per_atom": 0.9, "centre_eV": null, "lower_mark_eV": null, "upper_mark_eV": -0.5}, "H 1s": {"electrons_per_atom": 0.6, "centre_eV": -5.5, "lower_mark_eV": -6.7, "upper_mark_eV": -3.8}, "S 3p": {"electrons_per_atom": 4.5, "centre_eV": -2.84, "lower_mark_eV": -6.2, "upper_mark_eV": -0.6}}, "shares_within_0.3_eV_of_the_valence_band_top_percent": {"S 3p": 71, "Tl 6s": 19, "Tl 6p": 8, "H 1s": 1, "the rest": 1}, "shares_within_0.3_eV_of_the_conduction_band_bottom_percent": {"Tl 6p": 77, "S 3p": 7, "H 1s": 4, "Tl 6s": 1, "the rest": 11}, "shares_of_the_highest_filled_state_percent": {"S 3p": 72, "Tl 6s": 19, "Tl 6p": 7, "H 1s": 1, "the rest": 1}, "shares_of_the_lowest_empty_state_percent": {"Tl 6p": 77, "S 3p": 6, "H 1s": 4, "the rest": 12}}, "structure": {"cell": {"a": 5.071, "b": 6.614, "c": 7.653, "alpha": 66.8, "beta": 74.58, "gamma": 69.14}, "sites": [["Tl", "2i", -0.0041, 0.1452, 0.2125], ["H", "2i", 0.2373, 0.4832, 0.4995], ["H", "2i", 0.3551, 0.5678, 0.1407], ["H", "2i", 0.4311, 0.238, 0.7119], ["S", "2i", 0.3458, 0.2537, 0.5481], ["S", "2i", 0.3945, 0.7774, 0.047]], "relaxed_in": "r²SCAN+rVV10", "starting_structure": "a calculated one from the Alexandria database"}, "ground_state": {"method": "r²SCAN+rVV10", "program": "our DFT code", "energy_above_hull_meV_per_atom": 29, "magnetic_order": "none"}, "notes_on_the_results": {"notes": ["Part of Tl 6p lies far down, among the s bands, which pull its lower mark down to −12.3 eV, and can pull its centre too, which comes out at −3.23 eV, so neither is given as a value."]}, "run_times": {"this_property": ["Our DFT code, r²SCAN+rVV10 single point with density of states (12 atoms, 120 k-points, 960-point k-mesh for the density of states): 15 s on 16 vCPUs (AMD EPYC)."]}}